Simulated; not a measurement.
{"formula": "Hf2Co2Sn", "space_group": "Cmmm", "property": "plasma frequency and Fermi velocity", "method": {"name": "r²SCAN", "program": "The DFT code and BoltzTraP2 26.3.1", "known_error": "In our tests on 28 metals, its plasma frequencies missed the measured ones by 13% in the median and were mostly too high, most of all in the magnets Fe and FeSn, at 1.7 and 2.6 times the measured."}, "notes": ["BoltzTraP2 interpolated the bands from 1380 irreducible k-points. The sums over the Fermi surface are at 300 K, without spin–orbit coupling. The plasma frequency is Drude's, unscreened. All electrons are taken to have one mean free path λ, which isn't calculated. Correlations that make electrons heavier are left out.", "These are the figures of the magnetic order that is given, and can change much with that order.", "The remaining notes are on the crystal's structure and ground state.", "r²SCAN puts the magnetic metals Cr, Fe and Co too low in energy beside many of their compounds, so one that has been made can seem unstable, most of all where that element is among its competing phases.", "r²SCAN can give a metal moments that are too large, or that the real one lacks, and can choose the wrong order."], "structure": {"cell": {"a": 4.063, "b": 13.343, "c": 3.202}, "sites": [["Hf", "4i", 0, 0.1499, 0], ["Co", "4j", 0, 0.3096, 0.5], ["Sn", "2c", 0.5, 0, 0.5]], "relaxed_in": "r²SCAN", "starting_structure": "a calculated one from the Alexandria database"}, "values": {"plasma_frequency_eV": 3.23, "rms_fermi_velocity_1e5_m_per_s": 3.42, "resistivity_times_mean_free_path_1e-16_ohm_m2": 18.1, "lowest_plasma_frequency_eV": 1.81, "highest_plasma_frequency_eV": 4.18, "resistivity_times_mean_free_path_along_best_axis_1e-16_ohm_m2": 11.8, "resistivity_times_mean_free_path_along_worst_axis_1e-16_ohm_m2": 42.4}, "ground_state": {"method": "r²SCAN", "program": "dft", "energy_above_hull_meV_per_atom": 65, "magnetic_order": "antiferromagnetic"}, "notes_on_the_results": {"notes": ["The plasma frequency is 4.18 eV along c, 3.25 along a and 1.81 along b, with a root mean square of 3.23. On their own k-mesh, these sums have 0.59 states per eV and atom at the Fermi level.", "The resistivity times λ is 11.8 × 10⁻¹⁶ Ω m² along c, 17.5 along a and 42.4 along b, with a harmonic mean of 18.1.", "The remaining notes are on the crystal's structure and ground state.", "Another structure of this formula, one built by analogy in space group P4/mbm, lies 31 meV per atom below the crystal."]}, "run_times": {"this_property": ["r²SCAN single point with band energies, 9 runs (10 atoms, 540 k-points, spin-polarised): from 26 s (bands at 92 k-points) to 53 s (bands at 320 k-points) on 16 vCPUs (AMD EPYC), summing to 6.1 min.", "BoltzTraP2, band interpolation and Boltzmann transport, 4 runs (10 atoms, 16 bands): from 6 s (225 irreducible k-points) to 16 s (1,380 irreducible k-points) on 4 vCPUs (AMD EPYC), summing to 35 s.", "Together these used 99 vCPU-minutes."]}}